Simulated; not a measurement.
{"formula": "Ca2CuRh3O8", "space_group": "Cm", "property": "band gap", "method": {"name": "HSE06, without phonons or spin–orbit coupling", "program": "dft", "known_error": "In our tests on 44 magnetic insulators of 3d metals, HSE06 missed the measured gap, mostly an edge of absorption, by 0.7 eV on average, and was usually too wide."}, "notes": ["Whether the gap is direct is judged in the zone of the magnetic cell, which is twice as large as the crystal's primitive cell and folds its bands.", "An atomic sphere holds only a third to three quarters of a 4d or 5d ion's spin.", "The remaining notes are on the crystal's structure and ground state.", "r²SCAN binds monovalent Cu in oxides too weakly against divalent Cu and the metal, by about 0.1 eV for each Cu atom in our test against measurement. So it makes Cu₂O unstable against CuO and Cu, though the real one is stable.", "r²SCAN can choose the wrong magnetic order, or give one to a crystal that really has none."], "caution": "Some of these results are doubtful; see the notes after them.", "structure": {"cell": {"a": 10.469, "b": 6.286, "c": 6.589, "beta": 125.25}, "sites": [["Ca", "2a", 0, 0, 0], ["Ca", "2a", 0.3694, 0, 0.1086], ["Cu", "2a", 0.5632, 0, 0.7154], ["Rh", "2a", 0.0025, 0, 0.4966], ["Rh", "4b", 0.2531, 0.2513, 0.4999], ["O", "2a", 0.2424, 0, 0.6918], ["O", "2a", 0.2635, 0, 0.3161], ["O", "2a", 0.738, 0, 0.6872], ["O", "2a", 0.7651, 0, 0.3114], ["O", "4b", 0.0205, 0.2206, 0.2967], ["O", "4b", 0.4952, 0.2788, 0.7114]], "relaxed_in": "r²SCAN", "starting_structure": "a calculated one from the Alexandria database"}, "values": {"band_gap_eV": 0.83, "gap_type": "direct", "least_direct_gap_eV": 0.83, "sizes_of_the_largest_moments_within_atomic_spheres_μB": {"Cu": 0.66, "Rh": 0.48, "O": 0.12}}, "ground_state": {"method": "r²SCAN", "program": "dft", "energy_above_hull_meV_per_atom": 69, "band_gap_eV": 0.17, "magnetic_order": "antiferromagnetic"}, "notes_on_the_results": {"notes": ["HSE06 can hold up moments and open a false gap in a compound of a 4d or 5d metal that is really a metal, as many ruthenates and molybdates are.", "The remaining notes are on the crystal's structure and ground state.", "The crystal's relaxation began in space group R3m with 14 atoms in the primitive cell, and didn't keep that symmetry.", "The ground state leaves out spin–orbit coupling, which is strong on Rh, and can change or remove the moments, and with them the order and any gap."]}, "run_times": {"this_property": ["HSE06 single point with band energies, 2 runs (28 atoms, 24 k-points, spin-polarised): 2.5 min (bands at 4 k-points) and 3.1 min (bands at 5 k-points) on 16 vCPUs (AMD EPYC).", "PBEsol+U single point, 6 runs (28 atoms, 9 k-points, spin-polarised): 18 to 28 s each on 4 vCPUs (AMD EPYC), summing to 2.2 min.", "PBEsol+U search for the lowest filling of the orbitals (28 atoms, 9 k-points, spin-polarised, light settings): 76 s on 4 vCPUs (AMD EPYC).", "HSE06 single point with band energies (28 atoms, 24 k-points, bands at 4 k-points, spin-polarised): 11 min on 16 vCPUs (AMD EPYC).", "Together these used 4.8 vCPU-hours."]}}